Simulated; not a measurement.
{"series": "The ions of PtClₙ(CO), in the gas", "what_changes": "the number of Cl ligands, n", "about": "These values are gathered from the members' own records, and the series may have further members that aren't given here. A pair of members is compared in the methods that have both. The methods disagree on it if two put it in opposite orders, each by more than any stated margin, and it's otherwise too close to tell if one is within that margin. Signs are counted likewise. A percentage is null where the mean size is within the margin. Agreement between methods doesn't show that they're right.", "quantities": [{"quantity": "the vertical ionisation energy, in eV", "methods_and_checks": ["Single points in PySCF, in a triple-zeta basis with diffuse functions (quadruple zeta for CCSD(T)), on ωB97X-D3(BJ) structures, with a shared spin–orbit shift and, unless the value is vertical, zero-point energy. A member may never have been made. The check that follows covers only the members that are marked as within it. On 24 measured vertical ionisation energies of transition metals' compounds (d⁰ and d¹⁰ halides and oxides, metallocenes and two carbonyls), ωB97M-V is off by a mean of 0.22 eV (2.3%), which passes the limit of 5% that was set beforehand, as do its trends."], "members": [{"member": "Pt(CO)", "note": "ωB97M-V is 0.35 eV from CCSD(T) for this value, so the main value is unsure.", "ωB97M-V": 9.01, "PBE0-D3(BJ)": 9.21, "r²SCAN-D4": 9.43, "B2GP-PLYP-D3(BJ)": 9.39, "CCSD(T)": 9.36}, {"member": "PtCl(CO)", "ωB97M-V": 10.25, "PBE0-D3(BJ)": 10.21, "r²SCAN-D4": 10.18, "B2GP-PLYP-D3(BJ)": 10.31, "CCSD(T)": 10.3}, {"member": "PtCl2(CO)", "ωB97M-V": 10.06, "PBE0-D3(BJ)": 9.82, "r²SCAN-D4": 9.6, "B2GP-PLYP-D3(BJ)": 9.86, "CCSD(T)": 9.99}], "agreement": {"margin": 0.05, "all methods": {"on_each_member's_sign": {"agree": 3, "disagree": 0}, "on_each_pair's_order": {"agree": 3, "disagree": 0}}, "PBE0-D3(BJ) against ωB97M-V": {"on_each_member's_sign": {"agree": 3, "disagree": 0}, "on_each_pair's_order": {"agree": 3, "disagree": 0}, "mean_difference": -0.0267, "mean_absolute_difference_as_percent_of_the_mean_size": 1.6, "mean_absolute_difference_in_changes_between_members_as_percent_of_their_mean_size": 35.5}, "r²SCAN-D4 against ωB97M-V": {"on_each_member's_sign": {"agree": 3, "disagree": 0}, "on_each_pair's_order": {"agree": 3, "disagree": 0}, "mean_difference": -0.0367, "mean_absolute_difference_as_percent_of_the_mean_size": 3.2, "mean_absolute_difference_in_changes_between_members_as_percent_of_their_mean_size": 71.0}, "B2GP-PLYP-D3(BJ) against ωB97M-V": {"on_each_member's_sign": {"agree": 3, "disagree": 0}, "on_each_pair's_order": {"agree": 3, "disagree": 0}, "mean_difference": 0.08, "mean_absolute_difference_as_percent_of_the_mean_size": 2.2, "mean_absolute_difference_in_changes_between_members_as_percent_of_their_mean_size": 46.8}, "CCSD(T) against ωB97M-V": {"on_each_member's_sign": {"agree": 3, "disagree": 0}, "on_each_pair's_order": {"agree": 3, "disagree": 0}, "mean_difference": 0.11, "mean_absolute_difference_as_percent_of_the_mean_size": 1.6, "mean_absolute_difference_in_changes_between_members_as_percent_of_their_mean_size": 33.9}}}, {"quantity": "the adiabatic ionisation energy, in eV", "methods_and_checks": ["Single points in PySCF, in a triple-zeta basis with diffuse functions (quadruple zeta for CCSD(T)), on ωB97X-D3(BJ) structures, with a shared spin–orbit shift and, unless the value is vertical, zero-point energy. A member may never have been made. Each ion has the lowest form that any start reached. Other isomers weren't searched for, and may lie lower. The check that follows covers only the members that are marked as within it. On 23 measured adiabatic ionisation energies of transition metals' compounds (small oxides, carbonyls, Cp compounds and three monofluorides), ωB97M-V is off by a mean of 0.22 eV (2.9%), which passes the limit of 5% that was set beforehand, as do its trends."], "members": [{"member": "Pt(CO)", "note": "It's within the check. ωB97M-V is 0.42 eV from CCSD(T) for this value, so the main value is unsure.", "ωB97M-V": 8.88, "PBE0-D3(BJ)": 9.17, "r²SCAN-D4": 9.45, "B2GP-PLYP-D3(BJ)": 9.35, "CCSD(T)": 9.3}, {"member": "PtCl(CO)", "ωB97M-V": 9.9, "PBE0-D3(BJ)": 9.88, "r²SCAN-D4": 9.81, "B2GP-PLYP-D3(BJ)": 9.83, "CCSD(T)": 9.76}, {"member": "PtCl2(CO)", "ωB97M-V": 9.89, "PBE0-D3(BJ)": 9.71, "r²SCAN-D4": 9.56, "B2GP-PLYP-D3(BJ)": 9.78, "CCSD(T)": 9.87}], "agreement": {"margin": 0.05, "all methods": {"on_each_member's_sign": {"agree": 3, "disagree": 0}, "on_each_pair's_order": {"agree": 2, "disagree": 1}}, "PBE0-D3(BJ) against ωB97M-V": {"on_each_member's_sign": {"agree": 3, "disagree": 0}, "on_each_pair's_order": {"agree": 2, "disagree": 0, "too_close_to_tell": 1}, "mean_difference": 0.03, "mean_absolute_difference_as_percent_of_the_mean_size": 1.7, "mean_absolute_difference_in_changes_between_members_as_percent_of_their_mean_size": 46.1}, "r²SCAN-D4 against ωB97M-V": {"on_each_member's_sign": {"agree": 3, "disagree": 0}, "on_each_pair's_order": {"agree": 2, "disagree": 0, "too_close_to_tell": 1}, "mean_difference": 0.05, "mean_absolute_difference_as_percent_of_the_mean_size": 3.5, "mean_absolute_difference_in_changes_between_members_as_percent_of_their_mean_size": 88.2}, "B2GP-PLYP-D3(BJ) against ωB97M-V": {"on_each_member's_sign": {"agree": 3, "disagree": 0}, "on_each_pair's_order": {"agree": 2, "disagree": 0, "too_close_to_tell": 1}, "mean_difference": 0.0967, "mean_absolute_difference_as_percent_of_the_mean_size": 2.3, "mean_absolute_difference_in_changes_between_members_as_percent_of_their_mean_size": 56.9}, "CCSD(T) against ωB97M-V": {"on_each_member's_sign": {"agree": 3, "disagree": 0}, "on_each_pair's_order": {"agree": 2, "disagree": 0, "too_close_to_tell": 1}, "mean_difference": 0.0867, "mean_absolute_difference_as_percent_of_the_mean_size": 2.0, "mean_absolute_difference_in_changes_between_members_as_percent_of_their_mean_size": 54.9}}}, {"quantity": "the adiabatic electron affinity, in eV", "methods_and_checks": ["Single points in PySCF, in a triple-zeta basis with diffuse functions (quadruple zeta for CCSD(T)), on ωB97X-D3(BJ) structures, with a shared spin–orbit shift and, unless the value is vertical, zero-point energy. A member may never have been made. Each ion has the lowest form that any start reached. Other isomers weren't searched for, and may lie lower. The check that follows covers only the members that are marked as within it. On 36 measured adiabatic electron affinities of transition metals' compounds (mostly oxides and carbonyls, with only two halides), ωB97M-V is off by a mean of 0.20 eV (9.8%), which passes the limit of 12% that was set beforehand, as do its trends."], "members": [{"member": "Pt(CO)", "ωB97M-V": 0.98, "PBE0-D3(BJ)": 1.14, "r²SCAN-D4": 1.28, "B2GP-PLYP-D3(BJ)": 1.2, "CCSD(T)": 1.19}, {"member": "PtCl(CO)", "note": "ωB97M-V is 0.42 eV from CCSD(T) for this value, so the main value is unsure.", "ωB97M-V": 3.32, "PBE0-D3(BJ)": 3.48, "r²SCAN-D4": 3.69, "B2GP-PLYP-D3(BJ)": 3.81, "CCSD(T)": 3.74}, {"member": "PtCl2(CO)", "ωB97M-V": 3.18, "PBE0-D3(BJ)": 3.14, "r²SCAN-D4": 3.19, "B2GP-PLYP-D3(BJ)": 3.21, "CCSD(T)": 3.18}], "agreement": {"margin": 0.05, "all methods": {"on_each_member's_sign": {"agree": 3, "disagree": 0}, "on_each_pair's_order": {"agree": 3, "disagree": 0}}, "PBE0-D3(BJ) against ωB97M-V": {"on_each_member's_sign": {"agree": 3, "disagree": 0}, "on_each_pair's_order": {"agree": 3, "disagree": 0}, "mean_difference": 0.0933, "mean_absolute_difference_as_percent_of_the_mean_size": 4.8, "mean_absolute_difference_in_changes_between_members_as_percent_of_their_mean_size": 8.5}, "r²SCAN-D4 against ωB97M-V": {"on_each_member's_sign": {"agree": 3, "disagree": 0}, "on_each_pair's_order": {"agree": 3, "disagree": 0}, "mean_difference": 0.227, "mean_absolute_difference_as_percent_of_the_mean_size": 9.1, "mean_absolute_difference_in_changes_between_members_as_percent_of_their_mean_size": 15.4}, "B2GP-PLYP-D3(BJ) against ωB97M-V": {"on_each_member's_sign": {"agree": 3, "disagree": 0}, "on_each_pair's_order": {"agree": 3, "disagree": 0}, "mean_difference": 0.247, "mean_absolute_difference_as_percent_of_the_mean_size": 9.9, "mean_absolute_difference_in_changes_between_members_as_percent_of_their_mean_size": 19.7}, "CCSD(T) against ωB97M-V": {"on_each_member's_sign": {"agree": 3, "disagree": 0}, "on_each_pair's_order": {"agree": 3, "disagree": 0}, "mean_difference": 0.21, "mean_absolute_difference_as_percent_of_the_mean_size": 8.4, "mean_absolute_difference_in_changes_between_members_as_percent_of_their_mean_size": 17.9}}}, {"quantity": "the peak of the total cross section for ionisation by electrons, in Å²", "methods_and_checks": ["The binary-encounter-Bethe (BEB) model, on PySCF's Hartree–Fock orbitals with its threshold moved to DFT's ionisation energy, or on G₀W₀'s levels from ωB97X-D3(BJ). Both have core potentials beyond Ne. On 1 measured peak cross section of a transition metal's compound, BEB on Hartree–Fock's levels is off by 0.30 Å² (2.0%), but that is too few to judge."], "members": [{"member": "Pt(CO)", "BEB on Hartree–Fock's levels": 9.24, "BEB on G₀W₀'s levels": 10.7}, {"member": "PtCl(CO)", "BEB on Hartree–Fock's levels": 11.3, "BEB on G₀W₀'s levels": 12.9}, {"member": "PtCl2(CO)", "BEB on Hartree–Fock's levels": 13.4, "BEB on G₀W₀'s levels": 15.6}], "agreement": {"BEB on G₀W₀'s levels against BEB on Hartree–Fock's levels": {"on_each_member's_sign": {"agree": 3, "disagree": 0}, "on_each_pair's_order": {"agree": 3, "disagree": 0}, "mean_difference": 1.75, "mean_absolute_difference_as_percent_of_the_mean_size": 15.5, "mean_absolute_difference_in_changes_between_members_as_percent_of_their_mean_size": 17.8}}}, {"quantity": "the mean static electronic polarisability, in Å³", "methods_and_checks": ["ωB97M-V without its VV10 term, in PySCF, with all electrons in x2c-TZVPPall and diffuse functions. The polarisability is the electronic part alone, from the dipole in small static fields. The check that follows covers only the members that are marked as within it. On 16 measured polarisabilities (of hydrides, halides, three metallocenes and OsO4), ωB97M-V is off by a mean of 0.31 Å³ (3.6%), which passes the limit of 6% that was set beforehand, as do its trends."], "members": [{"member": "Pt(CO)", "ωB97M-V": 7.35}, {"member": "PtCl(CO)", "ωB97M-V": 9.58}, {"member": "PtCl2(CO)", "ωB97M-V": 12.0}]}]}